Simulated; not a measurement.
{"formula": "Dy2Co3Si5", "space_group": "Ibam", "property": "Bader charges", "method": {"name": "r²SCAN, with Bader's analysis of the density", "program": "our DFT code", "known_error": "In our tests on ten compounds of lanthanides with 4f in the core, our DFT code's charge on the lanthanide was 0.03 to 0.08 e higher than VASP's, and no other element's differed by more."}, "notes": ["Sites are numbered by element in the order of the structure's list, and are given only where an element's atoms differ by 0.05 e or more.", "A Bader charge is not an oxidation state: in a salt it's usually smaller, and in an alloy it also counts how the atoms share the space.", "Our own script averages the atoms' charges, and gives any maximum of the density on a bond between two like atoms of a non-metal or metalloid to those atoms.", "Electrons between the atoms, as in an electride, count as an atom's unless the density has a maximum there.", "The remaining notes are on the crystal's structure and ground state.", "Dy is calculated as trivalent, with its 4f electrons held in the core, so their moment and levels are left out. Its PAW file is pslibrary's, regenerated with an added f projector that was set by agreement with VASP.", "r²SCAN can give a metal moments that are too large, or that the real one lacks, and can choose the wrong order."], "structure": {"cell": {"a": 9.438, "b": 11.209, "c": 5.519}, "sites": [["Dy", "8j", 0.234, 0.3663, 0], ["Co", "4a", 0, 0, 0.25], ["Co", "8j", 0.1089, 0.6379, 0], ["Si", "4b", 0.5, 0, 0.25], ["Si", "8g", 0, 0.2278, 0.25], ["Si", "8j", 0.1569, 0.1006, 0]], "relaxed_in": "r²SCAN", "starting_structure": "a calculated one from the Materials Project"}, "values": {"mean_charges_e": {"Dy": 1.58, "Co": -0.77, "Si": -0.17}, "charges_of_unlike_sites_e": {"Co1": -0.46, "Co2": -0.93, "Si1": 0.01, "Si2": -0.16, "Si3": -0.26}, "mean_basin_volumes_Å3": {"Dy": 14.9, "Co": 14.0, "Si": 14.8}}, "ground_state": {"method": "r²SCAN", "program": "our DFT code", "energy_above_hull_meV_per_atom": 0, "magnetic_order_without_4f_moments": "ferromagnetic"}, "run_times": {"this_property": ["Our DFT code, r²SCAN single point with Bader charges (20 atoms, 384 k-points, spin-polarised): 76 s on 16 vCPUs (AMD EPYC)."]}}